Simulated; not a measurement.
{"formula": "BaTaAsO6", "space_group": "P312", "property": "orbital make-up of the electronic states", "method": {"name": "r²SCAN, with Löwdin's projections of the states", "program": "our DFT code", "known_error": "In our tests on 61 crystals, our DFT code and VASP agreed within 0.05 eV on a centre and 1 point on a share nine times in ten, but another choice of orbitals often changes a share by 10 to 60% of itself, and typically moves a centre by 0.1 eV, or by 0.3 for an early metal's d and 0.7 for a metal's p."}, "notes": ["Our DFT code projects the states on free atoms' orbitals, made orthogonal by Löwdin's method, and our own script averages over energy, so counts and shares are approximate.", "A shell's centre is the mean energy of the middle 80% of its filled states, over all its element's atoms, and its marks are the means around their 10% and 90% points. Its count includes its share of the bonds, so a formally empty shell has one too.", "What a shell has below the lowest energy that is counted, as in the 2s bands of N, O and F, is left out, so its count can be short.", "Energies are from the valence-band top, and states are counted down to −12 eV, or −17 for Ba 5p and As 4s. A shell may have gaps between its marks, so its centre is a mean and needn't be a level. Weight in a distant band can pull a mark far out, and the centre too.", "The shares of the highest filled and the lowest empty state are means over any states that are degenerate with them. Those within 0.3 eV can differ, since a flatter band nearby can outweigh that state.", "The rest of the states lies in shells that aren't named, such as most elements' outer s, or in no orbital, as between the atoms. Most metals' empty p shells aren't projected on, so their neighbours' counts and shares take in part of that weight.", "The empty d shell of Ba is projected on for the shares, and not for the counts.", "The d shell of Ba is wide enough to take in part of the neighbours' states, so its weight in the filled states can be too high.", "These states are calculated without spin–orbit coupling, which would split Ba 5p and Ta 5d.", "The remaining notes are on the crystal's structure and ground state.", "In a wide-gap oxide of Ti, V, Nb, Ta, Mo or W, the gap in r²SCAN is typically 0 to 15% below the measured edge of absorption, by our tests."], "values": {"filled_shells": {"Ba 5p": {"electrons_per_atom": 5.9, "centre_eV": -9.96, "lower_mark_eV": -10.2, "upper_mark_eV": -8.6}, "Ta 5d": {"electrons_per_atom": 2.3, "centre_eV": -3.33, "lower_mark_eV": -5.5, "upper_mark_eV": -1.3}, "As 4s": {"electrons_per_atom": 0.6, "centre_eV": -8.55, "lower_mark_eV": -9.8, "upper_mark_eV": -7.2}, "As 4p": {"electrons_per_atom": 1.1, "centre_eV": -5.04, "lower_mark_eV": -5.5, "upper_mark_eV": -3.3}, "O 2p": {"electrons_per_atom": 5.0, "centre_eV": -2.1, "lower_mark_eV": -5.4, "upper_mark_eV": -0.5}}, "shares_within_0.3_eV_of_the_valence_band_top_percent": {"O 2p": 95, "Ba 5d": 1, "Ta 5d": 1, "the rest": 3}, "shares_within_0.3_eV_of_the_conduction_band_bottom_percent": {"Ta 5d": 47, "As 4s": 20, "O 2p": 20, "Ba 5d": 1, "the rest": 12}, "shares_of_the_highest_filled_state_percent": {"O 2p": 95, "the rest": 5}, "shares_of_the_lowest_empty_state_percent": {"Ta 5d": 46, "As 4s": 20, "O 2p": 17, "Ba 5d": 1, "the rest": 16}}, "structure": {"cell": {"a": 5.161, "c": 5.735}, "sites": [["Ba", "1a", 0, 0, 0], ["Ta", "1d", "1/3", "2/3", 0.5], ["As", "1f", "2/3", "1/3", 0.5], ["O", "6l", 0.4017, 0.0203, 0.3137]], "relaxed_in": "r²SCAN", "starting_structure": "a calculated one from the Alexandria database"}, "ground_state": {"method": "r²SCAN", "program": "our DFT code", "energy_above_hull_meV_per_atom": 70, "magnetic_order": "none"}, "notes_on_the_results": {"notes": ["The highest energy at which Ba 5p holds most of the states is −9.77 eV, and the next band begins 0.70 eV above that."]}, "run_times": {"this_property": ["Our DFT code, r²SCAN single point with density of states, 2 runs (9 atoms, 180 k-points, 1,690-point k-mesh for the density of states): 15 to 21 s each on 16 vCPUs (AMD EPYC).", "Of these, the runs added for the analysis of the shells (methods run: r²SCAN) used 4.0 vCPU-minutes.", "Of these, the runs added for the analysis of the band edges (methods run: r²SCAN) used 5.6 vCPU-minutes.", "A calculation may also rest on runs that weren't added for it."]}}